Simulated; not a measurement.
{"formula": "Fe2NiPdN", "space_group": "P4/mmm", "property": "plasma frequency and Fermi velocity", "method": {"name": "r²SCAN", "program": "The DFT code and BoltzTraP2 26.3.1", "known_error": "In our tests on 28 metals, its plasma frequencies missed the measured ones by 13% in the median and were mostly too high, most of all in the magnets Fe and FeSn, at 1.7 and 2.6 times the measured."}, "notes": ["BoltzTraP2 interpolated the bands from 322 irreducible k-points. The sums over the Fermi surface are at 300 K, without spin–orbit coupling. The plasma frequency is Drude's, unscreened. All electrons are taken to have one mean free path λ, which isn't calculated. Correlations that make electrons heavier are left out.", "These are the figures of the magnetic order that is given, and can change much with that order.", "The remaining notes are on the crystal's structure and ground state.", "r²SCAN can give a metal moments that are too large, or that the real one lacks, and can choose the wrong order."], "structure": {"cell": {"a": 3.862, "c": 3.766}, "sites": [["Fe", "2e", 0, 0.5, 0.5], ["Ni", "1a", 0, 0, 0], ["Pd", "1c", 0.5, 0.5, 0], ["N", "1b", 0, 0, 0.5]], "relaxed_in": "r²SCAN", "starting_structure": "a calculated one from the Alexandria database"}, "values": {"plasma_frequency_eV": 3.38, "rms_fermi_velocity_1e5_m_per_s": 2.81, "resistivity_times_mean_free_path_1e-16_ohm_m2": 13.9, "lowest_plasma_frequency_eV": 3.19, "highest_plasma_frequency_eV": 3.75, "resistivity_times_mean_free_path_along_best_axis_1e-16_ohm_m2": 10.6, "resistivity_times_mean_free_path_along_worst_axis_1e-16_ohm_m2": 16.5, "spin_polarisation_of_current_percent": -24}, "ground_state": {"method": "r²SCAN", "program": "dft", "energy_above_hull_meV_per_atom": 0, "magnetic_order": "ferromagnetic"}, "notes_on_the_results": {"notes": ["The plasma frequency is 3.19 eV in the ab plane and 3.75 along c, with a root mean square of 3.38.", "The resistivity times λ is 16.5 × 10⁻¹⁶ Ω m² in the ab plane and 10.6 along c, with a harmonic mean of 13.9.", "The mean plasma frequency is 2.09 eV for the majority spin and 2.66 eV for the minority spin, which add in squares. In these sums the two spins have 0.08 and 0.54 states per eV and atom, with root-mean-square velocities of 4.73 and 2.37 × 10⁵ m/s. With one relaxation time, the current's spin polarisation is 24%, in favour of the minority spin."]}, "run_times": {"this_property": ["r²SCAN single point with band energies (5 atoms, 1,458 k-points, bands at 135 k-points, spin-polarised): 15 s on 4 vCPUs (AMD EPYC).", "r²SCAN single point with band energies, 2 runs (5 atoms, 1,458 k-points, spin-polarised): 12 s (bands at 322 k-points) and 12 s (bands at 320 k-points) on 16 vCPUs (AMD EPYC).", "BoltzTraP2, band interpolation and Boltzmann transport, 2 runs (5 atoms): 8 s (10 bands, 135 irreducible k-points) and 10 s (11 bands, 322 irreducible k-points) on 4 vCPUs (AMD EPYC).", "Together these used 8.6 vCPU-minutes."]}}